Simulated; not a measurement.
{"material": "amorphous Fe₇₁Ni₁₆B₁₃", "nominal_atomic_percent": {"B": 13.0, "Fe": 71.0, "Ni": 16.0}, "how_its_cells_were_made": "The learned potential PET-OMat-S 1.0 cooled 4 melts of about 100 atoms (starting temperature 2600 to 2800 K) at 70 to 77 K/ps, with its pressure corrected to DFT's, to 45% of their starting temperature, and then to 300 K in a few ps. VASP, in r²SCAN at one k-point, with collinear spin from a ferromagnetic start, then relaxed each glass's atoms and volume at 0 K. So fast a quench leaves more disorder than a real glass has, and the composition may really crystallise or unmix.", "cell": "Number 1 of 4. One cell's values scatter about the glass's.", "atoms_in_the_cell": {"B": 12, "Fe": 69, "Ni": 16}, "structure": {"method": "A learned potential's quench, relaxed in r²SCAN by VASP.", "cubic_cell_side_angstrom": 10.213, "positions_angstrom": {"B": [[3.72, 9.46, 3.88], [3.69, 1.13, 1.33], [3.68, 4.26, 1.15], [0.65, 9.95, 8.74], [1.39, 2.5, 9.58], [8.07, 4.48, 5.4], [3.83, 4.36, 8.92], [5.23, 4.05, 3.75], [7.65, 0.65, 0.08], [9.06, 9.36, 5.43], [4.59, 8.95, 6.96], [9.33, 7.43, 1.45]], "Fe": [[8.37, 5.31, 1.35], [5.44, 6.99, 6.21], [9.46, 5.95, 5.67], [7.87, 7.73, 4.83], [6.42, 6.61, 0.26], [1.45, 9.88, 4.14], [4.16, 9.82, 10.2], [1.54, 1.69, 5.78], [5.69, 1.4, 0.19], [0.46, 8.82, 0.28], [5.01, 10.18, 5.24], [8.61, 9.39, 1.16], [2.15, 1.21, 7.98], [9.3, 9.03, 3.36], [0.96, 2.75, 3.73], [4.08, 6.03, 0.08], [9.9, 3.76, 9.96], [7.27, 10.18, 4.34], [3.14, 4.02, 3.16], [8.92, 7.99, 7.04], [2.58, 6.15, 8.5], [9.66, 1.0, 4.52], [9.43, 2.74, 2.08], [8.8, 9.65, 8.79], [2.05, 2.52, 1.52], [1.34, 5.6, 4.08], [7.05, 3.63, 2.74], [5.47, 3.07, 8.22], [7.82, 1.92, 8.71], [3.21, 1.34, 3.63], [5.49, 5.63, 8.35], [7.6, 2.88, 0.57], [2.74, 6.1, 2.01], [6.81, 9.07, 6.47], [4.16, 5.73, 4.52], [6.4, 0.01, 8.53], [7.21, 7.64, 2.36], [0.46, 0.56, 2.22], [0.66, 6.31, 0.26], [5.97, 4.09, 5.75], [0.69, 7.65, 8.14], [7.55, 1.1, 2.27], [2.84, 9.74, 5.95], [0.99, 7.81, 2.49], [3.92, 4.88, 6.81], [7.93, 2.5, 4.78], [2.58, 9.06, 8.32], [6.43, 9.09, 0.41], [4.67, 7.94, 8.79], [1.97, 0.49, 0.04], [9.34, 6.55, 3.31], [8.47, 0.74, 6.68], [6.35, 1.57, 6.49], [5.62, 4.16, 0.19], [0.61, 7.88, 5.22], [3.58, 2.39, 9.77], [5.2, 0.08, 2.5], [2.7, 9.54, 2.04], [9.77, 1.23, 0.08], [8.06, 3.51, 7.15], [8.81, 7.05, 9.6], [4.83, 2.73, 2.01], [2.0, 3.6, 7.79], [3.97, 2.22, 6.09], [9.97, 5.28, 8.07], [10.15, 2.09, 7.93], [5.29, 5.57, 2.25], [7.49, 5.92, 6.92], [6.91, 5.65, 4.11]], "Ni": [[2.41, 3.85, 5.33], [3.12, 7.43, 6.54], [2.88, 7.71, 4.0], [9.24, 4.32, 3.78], [7.71, 4.74, 9.19], [5.45, 8.07, 4.02], [0.7, 4.67, 1.99], [4.36, 0.59, 7.81], [4.61, 7.91, 1.69], [0.02, 3.59, 5.95], [6.95, 7.73, 8.44], [0.45, 9.91, 6.74], [2.61, 7.9, 0.22], [1.49, 5.7, 6.44], [5.66, 2.06, 4.16], [2.09, 4.39, 10.13]]}}, "density": {"method": "The volume that VASP's r²SCAN gave after the learned potential's quench.", "known_error": "Against 31 measured amorphous metals it was 3% high on average, and its root-mean-square error in a change was 9%.", "g_per_cm3": 7.67}}